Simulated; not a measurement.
{"step": "cyclo[C(CHCH)CHCHCHCHCH]* + O* → cyclo[C(CHC)CHCHCHCHCH]* + OH*", "face": "Ru(10-11)", "about": "Part of a network of reactions for the thermal atomic layer deposition of Ru on itself. The slab was cut from the crystal at rev-vdW-DF2's lattice (a = 2.711, c = 4.276 Å), and is 6.5 Å thick, with its lowest 50% of atoms held. In rev-vdW-DF2 its surface energy is 10% above that of the lowest face that was tried, (0001). In rev-vdW-DF2's tests of this slab with Cl, CO and an adatom, a finer k-mesh than the energies' moved an energy of adsorption by up to 0.02 eV (1.0%), a wider cell (where the site was the same) by 0.008 eV (0.4%), and more held layers by 0.09 eV (4.8%), where the percentages are of those energies' mean size.", "method": "Plane-wave PAW DFT in our DFT code. rev-vdW-DF2 made the structures and vibrations, from starts that learned potentials proposed, and r²SCAN+rVV10, optB88-vdW and RPBE are single points on those structures. optB88-vdW is close kin to rev-vdW-DF2, so their agreement shows little, and RPBE has no dispersion, so it binds large fragments too weakly. A star marks what is adsorbed. Each fragment is alone in its cell on a clean face, where a film that grows is crowded and rough. Energies are electronic, with no zero-point energy unless they say so. The slab is Ru56, with its lowest 28 atoms held, in a cell of 0.93 nm² by 22.5 Å, with a dipole correction. Its k-mesh is 2×2 shifted for structures and 3×3 for energies, which are extrapolated from a Gaussian smearing of 0.2 eV. Each energy had a search for lower electronic states. rev-vdW-DF2's also tested for a magnet, and the other methods have spin only where it found one. Wavenumbers are with the slab held still, so by the reduced mass the stretch of a bond to one of its atoms is too low, by up to about half where that atom is much the lighter. Reactants and products are each at their lowest found, and apart, from runs that aren't among those timed here. Atoms count as bonded within 1.22 times the sum of their covalent radii plus 0.1 Å, and hollows of different stacking aren't told apart.", "search": "The learned potential PET-MAD began 18 scans and 40 guesses with the bonds half made, and refined the lowest, which it also tried at 24 other places. Another learned potential climbed from 32 copies of the lowest tops. DFT tried 3 of the lowest paths, and a lower one may exist. Moves between sites and conformers are taken to be faster than the step. One calculator jumped between all these structures, which is the likely cause of any warning on its trajectory's energy.", "known_errors": ["Against 15 barriers of small molecules on Ru, Rh, Ir and NiAl, derived from measurements (three are those of functionals that match molecular beams, one of them RPBE), the mean absolute error was 0.41 eV (46% of the mean size) in rev-vdW-DF2, 0.50 (55%) in r²SCAN+rVV10, 0.35 (39%) in optB88-vdW and 0.16 (18%) in RPBE. On average rev-vdW-DF2 put the 7 from the gas 0.56 eV (77%) too low, the 5 splittings on the surface 0.29 eV (31%) too low and the 3 recombinations 0.28 eV (22%) too high. In rev-vdW-DF2, 29 differences between them of over 0.2 eV (0.87 on average) were 58% off, and 86% had the right sign. So rev-vdW-DF2 missed our pass mark (0.2 eV and 25%, with differences under 50% off and 85% right in sign). RPBE met it. Trends between faces are barely tested. No measured case had a halogen, a precursor or a large ligand, or was on Mo or a silicide.", "A random 162 steps were searched again on PET-MAD alone, about three times as hard and from another seed. In rev-vdW-DF2 its top was over 0.1 eV lower (about 14% of a typical barrier) in 24, and that much higher in 11. Only 10 of the lower ones were converged saddles that lead to the products, and those were at most 0.5 eV lower.", "As a test of the program alone, VASP made r²SCAN+rVV10 single points on the same structures for 1099 steps of smaller fragments without spin. Its barriers differed from our DFT code's by a mean 0.004 eV (0.6% of their mean size), and by at most 0.03."], "outcome": "The top is a saddle that was converged on DFT's forces, with a negative curvature along its mode. DFT relaxations from its two sides gave the structures before and after it. Those could stop at 0.05 eV/Å, so either may be a shelf and no true minimum.", "top_above_the_reactants_eV": {"rev-vdW-DF2": 1.29, "r²SCAN+rVV10": 1.37, "optB88-vdW": 1.37, "RPBE": 1.37, "range": "0.08 eV, 6% of their mean size (0.08 eV without RPBE)"}, "reaction_energy_eV": {"rev-vdW-DF2": 0.17, "r²SCAN+rVV10": 0.09, "optB88-vdW": 0.28, "RPBE": 0.26, "range": "0.19 eV, 95% of their mean size (0.19 eV without RPBE)", "signs": "agree"}, "rates": {"about": "By transition-state theory, at kT/h over the highest in free energy of the top and the two sides, with no tunnelling, diffusion or count of equivalent paths. Where two fragments meet, a constant is per site, and is to be multiplied by both coverages. The adsorbate's atoms vibrate harmonically on a rigid slab, with imaginary modes and those under 50 cm⁻¹ raised to that, which understates the entropy of what is loosely bound.", "°C": [200, 300, 400], "forward": {"rev-vdW-DF2_zero_point_change_to_the_top_eV": -0.15, "rev-vdW-DF2_prefactor_over_the_top_at_300_°C_per_s": "5.8e+12", "log10_rate_constant_per_s": {"rev-vdW-DF2": [0.6, 2.8, 4.3], "r²SCAN+rVV10": [-0.2, 2.1, 3.7], "optB88-vdW": [-0.2, 2.1, 3.7], "RPBE": [-0.3, 2.1, 3.7], "range": [0.9, 0.7, 0.6], "range_without_RPBE": [0.8, 0.7, 0.6]}}, "backward": {"rev-vdW-DF2_zero_point_change_to_the_top_eV": -0.14, "rev-vdW-DF2_prefactor_over_the_top_at_300_°C_per_s": "5.1e+12", "log10_rate_constant_per_s": {"rev-vdW-DF2": [2.3, 4.1, 5.4], "r²SCAN+rVV10": [0.6, 2.7, 4.2], "optB88-vdW": [2.6, 4.4, 5.6], "RPBE": [2.4, 4.2, 5.5], "range": [2.0, 1.7, 1.4], "range_without_RPBE": [2.0, 1.7, 1.4]}}}, "in_rev-vdW-DF2": {"apart": {"cyclo[C(CHCH)CHCHCHCHCH]*": "C to 2 Ru; C to 1 Ru (×7)", "O*": "O to 3 Ru", "cyclo[C(CHC)CHCHCHCHCH]*": "C to 4 Ru; C to 1 Ru (×7)", "OH*": "O to 3 Ru"}, "along_the_path": {"before": {"eV_against_the_top_on_the_structures_mesh": -1.13, "parting_C1–H2_Å": 1.11, "forming_H2–O16_Å": 3.76, "bonded": "C to 3 Ru; C to 1 Ru (×7); O to 3 Ru"}, "top": {"eV_against_the_top_on_the_structures_mesh": 0.0, "parting_C1–H2_Å": 1.34, "forming_H2–O16_Å": 1.37, "bonded": "C to 3 Ru; C to 1 Ru (×7); O to 2 Ru"}, "after": {"eV_against_the_top_on_the_structures_mesh": -0.68, "parting_C1–H2_Å": 2.19, "forming_H2–O16_Å": 0.99, "bonded": "C to 3 Ru; C to 1 Ru (×7); O to 2 Ru"}}, "at_the_top": {"bonds_to_the_slab_Å": {"C1–Ru(s)": [2.03, 2.15, 2.2], "C3–Ru(s)": [2.27], "C5–Ru(s)": [2.16], "C6–Ru(s)": [2.34], "C8–Ru(s)": [2.23], "C10–Ru(s)": [2.22], "C12–Ru(s)": [2.32], "C14–Ru(s)": [2.2], "O16–Ru(s)": [1.99, 1.99]}, "own_bonds_Å": {"C1–H2": 1.34, "C1–C3": 1.44, "C3–C5": 1.49, "C5–C6": 1.46, "C6–C8": 1.43, "C8–C10": 1.46, "C10–C12": 1.43, "C5–C14": 1.44, "C12–C14": 1.45}, "bader_charge_e": -1.48, "bader_charges_e": {"C1": -0.58, "C3": -0.1, "C5": -0.09, "C6": -0.11, "C8": -0.1, "C10": -0.1, "C12": -0.09, "C14": -0.1, "O16": -0.9}, "work_function_eV": {"clean": 5.2, "with_it": 4.35}, "d_band_centre_of_the_bonded_atoms_when_clean_eV": -1.38, "largest_move_of_a_slab_atom_Å": 0.15, "wavenumbers_cm-1": "1443i 111 116 177 280 296 312 337 345 381 427 440 452 506 513 523 554 583 618 703 752 771 778 822 851 855 912 934 957 979 1088 1110 1119 1126 1145 1231 1275 1332 1346 1375 1417 1432 2983 3051 3062 3064 3071 3080", "structure_Å": "C1 0.00 0.00 1.23; H2 -1.28 -0.27 1.51; C3 1.03 0.64 2.01; H4 1.59 0.12 2.80; C5 1.05 2.13 2.01; C6 -0.22 2.86 1.91; H7 -1.13 2.31 2.15; C8 -0.25 4.29 1.99; H9 -1.18 4.76 2.32; C10 0.98 5.05 2.16; H11 0.91 6.05 2.59; C12 2.22 4.34 2.22; H13 3.11 4.86 2.60; C14 2.26 2.89 2.18; H15 3.17 2.39 2.53; O16 -2.64 -0.19 1.43; Ru(s) -0.46 1.13 -0.39; Ru(s) -0.43 -1.58 -0.24; Ru(s) 1.79 -0.23 0.06; Ru(s) 1.90 2.45 0.06; Ru(s) -0.44 3.87 -0.20; Ru(s) 1.85 5.26 0.12; Ru(s) -3.09 1.21 0.08; Ru(s) -3.09 -1.57 0.08"}}, "run_times": ["a search for a fragment's poses with the learned potential PET-MAD (71 atoms): 743 s on 16 vCPUs (Intel Xeon).", "a search for a step's saddles with the learned potential PET-MAD (72 atoms): 1,140 s on 16 vCPUs (AMD EPYC).", "rev-vdW-DF2 search for a saddle and its ends in our DFT code, with the learned potential PET-MAD choosing the steps (72 atoms): 466 s on 16 vCPUs (AMD EPYC).", "rev-vdW-DF2 relaxation of a slab in our DFT code (56 atoms): 27 s on 16 vCPUs (AMD EPYC).", "rev-vdW-DF2 single point on a slab in our DFT code, with a search for lower electronic states, 3 runs (56 to 72 atoms): 19 to 495 s each on 16 vCPUs (AMD EPYC, Intel Xeon).", "r²SCAN+rVV10 single point on a slab in our DFT code, with a search for lower electronic states, 2 runs (56 to 72 atoms): 132 to 134 s each on 16 vCPUs (AMD EPYC).", "optB88-vdW single point on a slab in our DFT code, with a search for lower electronic states, 2 runs (56 to 72 atoms): 39 to 45 s each on 16 vCPUs (AMD EPYC).", "RPBE single point on a slab in our DFT code, with a search for lower electronic states, 2 runs (56 to 72 atoms): 65 to 83 s each on 16 vCPUs (Intel Xeon).", "searches for saddles and their ends with a learned potential, and not DFT (72 atoms): 5 s on one shared H100.", "rev-vdW-DF2 force constants of an adsorbate by finite differences in our DFT code, 3 runs (72 atoms): 348 to 428 s each on 16 vCPUs (AMD EPYC)."]}